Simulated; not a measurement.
{"formula": "CaGa6Te10", "space_group": "C2", "property": "electric field gradients and quadrupole couplings", "method": {"name": "r²SCAN+rVV10", "program": "dft", "known_error": "In our tests on 74 crystals, 83 quadrupole couplings of various elements lay typically 10% from the measured ones, and within 25% four times in five, though small ones can be far off."}, "notes": ["The gradients are for atoms at rest. Vzz is the tensor's principal value of largest size. A coupling is the size of eQVzz/h, for the isotope's tabulated quadrupole moment Q (Stone, IAEA, INDC(NDS)-0833, 2021). A site's number counts its element's sites in the structure's order.", "Spin–orbit coupling is left out, which can move the gradients at and beside Te. In our tests it moved some heavy elements' by next to nothing, and Bi's in Bi₂Se₃ by over half.", "The remaining notes are on the crystal's structure and ground state.", "The gap in r²SCAN+rVV10 is typically 20 to 30% too narrow, by our tests.", "With spin–orbit coupling a gap in r²SCAN+rVV10 is usually too narrow, so it needn't be nearer the real one than the gap without."], "caution": "Some of these results are doubtful; see the notes after them.", "structure": {"cell": {"a": 14.601, "b": 14.486, "c": 10.246, "beta": 89.99}, "sites": [["Ca", "4c", 0.1312, -0.0006, 0.2476], ["Ga", "4c", 0.041, 0.3378, 0.1643], ["Ga", "4c", 0.0473, 0.8258, 0.669], ["Ga", "4c", 0.1454, 0.1445, 0.9263], ["Ga", "4c", 0.2061, 0.7612, 0.3766], ["Ga", "4c", 0.2177, 0.4749, 0.3387], ["Ga", "4c", 0.2458, 0.712, 0.7521], ["Te", "2a", 0, 0.0457, 0], ["Te", "2b", 0, 0.9542, 0.5], ["Te", "4c", 0.0576, 0.505, 0.2427], ["Te", "4c", 0.0873, 0.212, 0.3356], ["Te", "4c", 0.0915, 0.7867, 0.182], ["Te", "4c", 0.1207, 0.6746, 0.5684], ["Te", "4c", 0.1282, 0.324, 0.9322], ["Te", "4c", 0.1739, 0.1248, 0.6714], ["Te", "4c", 0.1821, 0.876, 0.8268], ["Te", "4c", 0.2051, 0.4156, 0.5816], ["Te", "4c", 0.2149, 0.5902, 0.9338]], "relaxed_in": "r²SCAN+rVV10", "starting_structure": "a calculated one from the Materials Project"}, "values": {"sites": {"Ca": {"Vzz_1e21_V_per_m2": -1.12, "asymmetry": 0.6, "isotope": "43Ca", "quadrupole_coupling_size_MHz": 1.1, "highest_NQR_line_MHz": 0.227}, "Ga1": {"Vzz_1e21_V_per_m2": -4.83, "asymmetry": 0.8, "Vzz_axis": "towards a neighbouring Te", "isotope": "69Ga", "quadrupole_coupling_size_MHz": 20.0, "highest_NQR_line_MHz": 11.0}, "Ga2": {"Vzz_1e21_V_per_m2": -2.23, "asymmetry": 0.66, "Vzz_axis": "towards a neighbouring Te", "isotope": "69Ga", "quadrupole_coupling_size_MHz": 9.21, "highest_NQR_line_MHz": 4.93}, "Ga3": {"Vzz_1e21_V_per_m2": -2.42, "asymmetry": 0.4, "Vzz_axis": "at 19° to its shortest bond (to Te)", "isotope": "69Ga", "quadrupole_coupling_size_MHz": 10.0, "highest_NQR_line_MHz": 5.14}, "Ga4": {"Vzz_1e21_V_per_m2": 3.18, "asymmetry": 0.46, "Vzz_axis": "at 88° to its shortest bond (to Te)", "isotope": "69Ga", "quadrupole_coupling_size_MHz": 13.2, "highest_NQR_line_MHz": 6.81}, "Ga5": {"Vzz_1e21_V_per_m2": 4.3, "asymmetry": 0.97, "isotope": "69Ga", "quadrupole_coupling_size_MHz": 17.8, "highest_NQR_line_MHz": 10.2}, "Ga6": {"Vzz_1e21_V_per_m2": 3.72, "asymmetry": 0.88, "Vzz_axis": "at 86° to its shortest bond (to Te)", "isotope": "69Ga", "quadrupole_coupling_size_MHz": 15.4, "highest_NQR_line_MHz": 8.61}, "Te1": {"Vzz_1e21_V_per_m2": -33.8, "asymmetry": 0.84}, "Te2": {"Vzz_1e21_V_per_m2": -38.2, "asymmetry": 0.19}, "Te3": {"Vzz_1e21_V_per_m2": -55.2, "asymmetry": 0.25}, "Te4": {"Vzz_1e21_V_per_m2": -45.0, "asymmetry": 0.21}, "Te5": {"Vzz_1e21_V_per_m2": -41.3, "asymmetry": 0.38}, "Te6": {"Vzz_1e21_V_per_m2": -12.2, "asymmetry": 0.22}, "Te7": {"Vzz_1e21_V_per_m2": -14.2, "asymmetry": 0.39}, "Te8": {"Vzz_1e21_V_per_m2": -23.7, "asymmetry": 0.16}, "Te9": {"Vzz_1e21_V_per_m2": -12.5, "asymmetry": 0.52}, "Te10": {"Vzz_1e21_V_per_m2": -44.2, "asymmetry": 0.6}, "Te11": {"Vzz_1e21_V_per_m2": -41.6, "asymmetry": 0.35}}}, "ground_state": {"method": "r²SCAN+rVV10", "program": "dft", "energy_above_hull_meV_per_atom": 0, "magnetic_order": "none"}, "notes_on_the_results": {"notes": ["By Löwdin's projections, Ga1's p orbital along the axis of Vzz holds 0.67 electrons, and the two across it 0.60 each on average; Ga5's p orbital along the axis of Vzz holds 0.59 electrons, and the two across it 0.66 each on average; Ga6's p orbital along the axis of Vzz holds 0.61 electrons, and the two across it 0.65 each on average. These counts move charge from anions to cations, so they compare only between sites with like neighbours, and to about 0.03 electron. In our tests an imbalance of under 0.2 electron followed the gradient poorly.", "Where the asymmetry is near 1, Vzz's sign and axis say little.", "The remaining notes are on the crystal's structure and ground state.", "The ground state's band edges weren't searched for again with spin–orbit coupling, so its gap with that may be too wide."]}, "run_times": {"this_property": ["r²SCAN+rVV10 single point with electric field gradients (34 atoms, 36 k-points): 64 s on 16 vCPUs (AMD EPYC).", "r²SCAN+rVV10 single point (34 atoms, 36 k-points): 94 s on 16 vCPUs (AMD EPYC).", "Together these used 42 vCPU-minutes."]}}